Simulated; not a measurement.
{"formula": "IrSn4", "space_group": "P3_121", "property": "dilute substitutional solute", "of": {"solute": "Si"}, "method": {"name": "r²SCAN supercell, relaxed in a fixed cell and corrected for its strain", "program": "dft", "known_error": "In pure non-magnetic metals, plain r²SCAN missed 22 measured heats of solution by 0.13 eV on average and up to 0.5, 32 changes of volume by 0.6 Å³ and up to 3.8, with transition metals' the worst, and 18 bindings with a vacancy by 0.07 eV and up to 0.2, and all three heats at saturation were 0.3 to 0.7 eV too high; no compound was checked."}, "notes": ["One atom of Si took the place of one of Sn or Ir in a supercell of 60 atoms that repeats every 11.0 Å, and the atoms were relaxed in the fixed cell. Each of four unlike sites was calculated.", "An element's sites are numbered in the order in which the structure lists them.", "The values leave out spin–orbit coupling.", "The remaining notes are on the crystal's structure and ground state.", "r²SCAN puts grey tin, the reference for Sn, about 0.1 eV per atom too far below white tin, the metal (against the real difference in Mehl et al., arXiv:2010.07168). So a metal's formation energy can be about 0.1 eV too high for each Sn atom, as our fit to measured intermetallics also finds, with a wide scatter. That changes its energy above the hull only where elemental Sn is a competing phase."], "structure": {"cell": {"a": 6.849, "c": 8.617}, "sites": [["Ir", "3a", 0.3117, 0, "1/3"], ["Sn", "3b", 0.0842, 0, "5/6"], ["Sn", "3b", 0.6289, 0, "5/6"], ["Sn", "6c", 0.2341, 0.4952, 0.9344]], "relaxed_in": "r²SCAN", "starting_structure": "a calculated one from the Materials Cloud three-dimensional crystals database, as copied in the data set Massive Atomic Diversity"}, "values": {"replaces": "Sn", "site": ["Sn", "3b", 0.0842, 0, "5/6"], "heat_of_solution_from_its_element_eV": 0.32, "chemical_potential_of_the_replaced_atom_for_that_heat_from_its_element_eV": 0.0, "heat_of_solution_at_saturation_eV": 0.89, "change_of_volume_Å3_per_solute_atom": -7.6}, "ground_state": {"method": "r²SCAN", "program": "dft", "energy_above_hull_meV_per_atom": 13, "magnetic_order": "none"}, "notes_on_the_results": {"notes": ["Its heat of solution on Sn1 is 0.32 eV, counted from Si (space group Fd-3m). That is for the growth of the host that favours the solute most, with a chemical potential, counted from the element at 0 K, of 0.00 eV for Sn, in equilibrium with elemental Sn. The heat would be 0.43 eV on Sn2, 0.52 eV on Sn3 and 2.40 eV on Ir, in the growth that favours each. At saturation the heat on Sn1 is 0.89 eV, with chemical potentials, counted from the elements at 0 K, of −0.57 eV for Si and 0.00 eV for Sn, in equilibrium with elemental Sn, solid IrSn₂ from the Materials Project and solid Ir₄Si₅ from the Materials Project. The higher the heat at saturation, the less dissolves.", "With the Si on Sn1, relaxing moves the nearest atoms: 2 Ir by 0.08 Å inwards; 7 Sn by between 0.10 Å inwards and 0.07 Å outwards. The Si ends 0.32 Å off the site, and as nearest neighbours has 2 Ir at 2.60 Å and 7 Sn at 2.87 to 3.27 Å. By the cell's stress and the host's bulk modulus, each atom of Si would shrink the crystal by 7.6 Å³, or 32% of a mean atom's volume. This state has no moments, and no run started with one on the solute.", "On Sn2 the Si would change the volume by −10.5 Å³, and has 2 Ir at 2.52 Å and 5 Sn at 2.90 to 3.29 Å. On Sn3 it would change the volume by −9.3 Å³, and has 2 Ir at 2.52 Å and 5 Sn at 2.92 to 3.26 Å. On Ir it would change the volume by +13.1 Å³, and has 8 Sn at 2.83 to 3.17 Å.", "No site between the atoms was calculated. Each cell was relaxed again after the Si had been pushed 0.3 Å off its place, so that no symmetry could hold it. That gained no more than 0.02 eV. A lower form may still have been missed. Zero-point motion and the entropy of vibrations are left out."]}, "run_times": {"this_property": ["Choice of a supercell: 2 s on 16 vCPUs (AMD EPYC).", "r²SCAN single point (15 atoms, 512 k-points): 61 s on 16 vCPUs (AMD EPYC).", "r²SCAN single point, 10 runs: from 23 s (15 atoms, 512 k-points) to 4.1 min (60 atoms, 128 k-points) on 16 vCPUs, summing to 25 min.", "r²SCAN relaxation in a fixed cell, 12 runs (60 atoms, 18 k-points): from 57 s (4 steps) to 4.6 min (7 steps) on 16 vCPUs, summing to 22 min.", "Together these used 13 vCPU-hours.", "Its runs, timed or not, include those on the perfect crystal, but not any shared ones behind its elements' energies and its competing phases."]}}